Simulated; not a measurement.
{"formula": "Pd14AgSn", "space_group": "P4/mmm", "property": "plasma frequency and Fermi velocity", "method": {"name": "r²SCAN", "program": "The DFT code and BoltzTraP2 26.3.1", "known_error": "In our tests on 28 metals, its plasma frequencies missed the measured ones by 13% in the median and were mostly too high, most of all in the magnets Fe and FeSn, at 1.7 and 2.6 times the measured."}, "notes": ["BoltzTraP2 interpolated the bands from 9900 irreducible k-points. The sums over the Fermi surface are at 300 K, without spin–orbit coupling. The plasma frequency is Drude's, unscreened. All electrons are taken to have one mean free path λ, which isn't calculated. Correlations that make electrons heavier are left out."], "values": {"plasma_frequency_eV": 4.28, "rms_fermi_velocity_1e5_m_per_s": 3.07, "resistivity_times_mean_free_path_1e-16_ohm_m2": 9.8, "lowest_plasma_frequency_eV": 3.86, "highest_plasma_frequency_eV": 4.48, "resistivity_times_mean_free_path_along_best_axis_1e-16_ohm_m2": 9.1, "resistivity_times_mean_free_path_along_worst_axis_1e-16_ohm_m2": 11.6}, "structure": {"cell": {"a": 5.573, "c": 7.883}, "sites": [["Pd", "1a", 0, 0, 0], ["Pd", "1c", 0.5, 0.5, 0], ["Pd", "2e", 0, 0.5, 0.5], ["Pd", "2f", 0, 0.5, 0], ["Pd", "8r", 0.2508, 0.2508, 0.2482], ["Ag", "1b", 0, 0, 0.5], ["Sn", "1d", 0.5, 0.5, 0.5]], "relaxed_in": "r²SCAN", "starting_structure": "a calculated one from the Alexandria database"}, "ground_state": {"method": "r²SCAN", "program": "dft", "energy_above_hull_meV_per_atom": 6, "magnetic_order": "none"}, "notes_on_the_results": {"notes": ["The plasma frequency is 4.48 eV in the ab plane and 3.86 along c, with a root mean square of 4.28. On their own k-mesh, these sums have 1.14 states per eV and atom at the Fermi level.", "The resistivity times λ is 9.10 × 10⁻¹⁶ Ω m² in the ab plane and 11.6 along c, with a harmonic mean of 9.80."]}, "run_times": {"this_property": ["r²SCAN single point with band energies, 40 runs (16 atoms, 245 k-points): from 11 s (bands at 100 k-points) to 64 s (bands at 320 k-points) on 16 vCPUs, summing to 19 min.", "BoltzTraP2, band interpolation and Boltzmann transport, 5 runs (16 atoms, 21 bands): from 5 s (40 irreducible k-points) to 22 s (1,404 irreducible k-points) on 4 vCPUs (Intel Xeon), summing to 53 s.", "BoltzTraP2, band interpolation and Boltzmann transport, 2 runs (16 atoms, 21 bands): 70 s (3,600 irreducible k-points) and 8.8 min (9,900 irreducible k-points) on 32 vCPUs.", "Together these used 11 vCPU-hours."]}}